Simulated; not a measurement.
{"formula": "RbCu2BrCl2", "space_group": "P2_1/m", "property": "refractive index and optical absorption", "method": {"name": "r²SCAN+rVV10 by independent particles, moved to HSE06's gap, without excitons, local fields, phonons or spin–orbit coupling", "program": "dft", "known_error": "In our tests on 54 crystals with direct gaps over 1.2 eV, it missed the refractive index measured below the gap by 3% on average, while Abbe numbers were about a quarter too high, and absorption near the edge was often only half the measured."}, "notes": ["The onsets share the error of HSE06's gap. In our tests on 80 compounds of Cu or Ag, HSE06 missed the measured gap by 0.35 eV on average, and was usually too narrow.", "The remaining notes are on the crystal's structure and ground state.", "r²SCAN binds monovalent Cu in halides too weakly against divalent Cu and the metal, by 0.3 to 0.5 eV for each Cu atom in our tests against measurement. So it makes the real CuCl, CuBr and CuI unstable, and halides with less Cu too stable.", "r²SCAN+rVV10 puts Cu's and Ag's filled d levels too high, so such a compound's gap is typically 1 to 2 eV too narrow, and can close."], "values": {"refractive_index_at_long_wavelengths": 1.85, "electronic_permittivity": 3.44, "refractive_index_at_589_nm": 1.9, "refractive_index_at_589_nm_by_polarisation": {"at 38° from c": 1.89, "along b": 1.89, "at 18° from a": 1.91}, "birefringence_at_long_wavelengths": 0.018, "birefringence_at_589_nm": 0.022, "abbe_number": 27, "onset_of_direct_absorption_at_1_per_μm_eV": 3.64, "onset_above_band_gap_eV": 0.38, "onset_of_direct_absorption_at_10_per_μm_eV": 4.83, "direct_absorption_at_589_nm_per_μm": 0, "efficiency_of_an_ideal_solar_cell_0.5_μm_thick_by_direct_absorption_percent": 1.2}, "structure": {"cell": {"a": 7.499, "b": 5.275, "c": 7.751, "beta": 109.52}, "sites": [["Rb", "2e", 0.1629, 0.25, 0.3292], ["Cu", "4f", 0.3859, 0.4978, 0.8353], ["Br", "2e", 0.689, 0.25, 0.9145], ["Cl", "2e", 0.112, 0.25, 0.7417], ["Cl", "2e", 0.6202, 0.25, 0.4096]], "relaxed_in": "r²SCAN+rVV10", "starting_structure": "a calculated one, made by putting other elements into a structure from the Materials Project or the Crystallography Open Database and relaxing it with the learned potential PET-OMat"}, "ground_state": {"method": "r²SCAN+rVV10", "program": "dft", "energy_above_hull_meV_per_atom": 19, "magnetic_order": "none"}, "notes_on_the_results": {"notes": ["Every transition is moved up by 1.27 eV, which makes the least direct gap 3.27 eV, as in HSE06. That is also its band gap.", "The transition across r²SCAN+rVV10's least direct gap, at Γ, is weak: its Kane energy 2|p|²/m is 0.15 eV, as a mean over polarisations. The first transition at that point whose mean Kane energy is 1 eV or more lies 2.75 eV higher.", "Direct absorption that is under 1 per μm, but can still matter in a thick piece, begins at the least direct gap of 3.27 eV.", "Some polarisation reaches 1 per μm at 3.47 eV, and at 3.76 eV all of them do, a spread of 0.29 eV. The first polarisation lies along b and the last at 25° from c, 90° apart."]}, "run_times": {"this_property": ["HSE06 single point with band energies (12 atoms, 45 k-points, bands at 7 k-points): 35 s on 16 vCPUs (Intel Xeon).", "r²SCAN+rVV10 single point with independent-particle optics (12 atoms, 60 k-points, 30-point k-mesh for the optics, 122 bands, k·p interpolation between the k-points): 2.1 min on 4 vCPUs (Intel Xeon).", "r²SCAN+rVV10 single point with independent-particle optics (12 atoms, 60 k-points, 1 k-point for the optics, 21 empty bands): 78 s on 4 vCPUs (Intel Xeon).", "Together these used 23 vCPU-minutes."]}}